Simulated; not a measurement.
{"formula": "Cd5TeS4", "space_group": "I-4m2", "property": "refractive index and optical absorption", "method": {"name": "r²SCAN+rVV10 by independent particles, moved to HSE06's gap, without excitons, local fields, phonons or spin–orbit coupling", "program": "dft", "known_error": "In our tests on 54 crystals with direct gaps over 1.2 eV, it missed the refractive index measured below the gap by 3% on average, while Abbe numbers were about a quarter too high, and absorption near the edge was often only half the measured."}, "notes": ["If p, d or f levels of Te form a band edge, spin–orbit coupling mixes them, which can shrink the spread between polarisations.", "The onsets share the error of HSE06's gap. In our tests on 150 semiconductors to which it gave 1 to 4 eV, HSE06 missed the measured gap by 0.3 eV on average, and was up to about 1 eV too narrow in ionic ones.", "The remaining notes are on the crystal's structure and ground state.", "Without spin–orbit coupling, a narrow gap in r²SCAN+rVV10 of a compound of Sb, Te, Hg or Tl can be too wide as well as too narrow.", "With spin–orbit coupling a gap in r²SCAN+rVV10 is usually too narrow, so it needn't be nearer the real one than the gap without."], "caution": "Some of these results are doubtful; see the notes after them.", "structure": {"cell": {"a": 4.252, "c": 29.591}, "sites": [["Cd", "2a", 0, 0, 0], ["Cd", "4e", 0, 0, 0.1896], ["Cd", "4e", 0, 0, 0.4056], ["Te", "2c", 0, 0.5, 0.25], ["S", "4f", 0, 0.5, 0.0472], ["S", "4f", 0, 0.5, 0.6418]], "relaxed_in": "r²SCAN+rVV10", "starting_structure": "a calculated one from the Materials Project"}, "values": {"refractive_index_at_long_wavelengths": 2.42, "electronic_permittivity": 5.84, "refractive_index_at_589_nm": 2.59, "refractive_index_at_589_nm_by_polarisation": {"across c": 2.54, "along c": 2.68}, "birefringence_at_long_wavelengths": 0.001, "birefringence_at_589_nm": 0.14, "abbe_number": null, "onset_of_direct_absorption_at_1_per_μm_eV": 1.49, "onset_above_band_gap_eV": 0.12, "onset_of_direct_absorption_at_10_per_μm_eV": 3.16, "direct_absorption_at_589_nm_per_μm": 3.7, "efficiency_of_an_ideal_solar_cell_0.5_μm_thick_by_direct_absorption_percent": 27.5}, "ground_state": {"method": "r²SCAN+rVV10", "program": "dft", "energy_above_hull_meV_per_atom": 23, "magnetic_order": "none"}, "notes_on_the_results": {"notes": ["Every transition is moved up by 0.49 eV, which makes the least direct gap 1.43 eV, as in HSE06. The band gap in HSE06 is 1.37 eV, and without phonons nothing is absorbed between the two.", "The transition across r²SCAN+rVV10's least direct gap, at Γ, is allowed: its Kane energy 2|p|²/m is 2.94 eV, as a mean over polarisations (4.4 across c and 0.00 along c). That is summed over the 2 transitions within about 0.03 eV of the lowest.", "Some polarisation reaches 1 per μm at 1.46 eV, and at 1.87 eV all of them do, a spread of 0.41 eV. By axis, it is first reached at 1.46 eV across c and 1.87 eV along c.", "Up to 8 eV, the mean ε₂, smoothed, has peaks of 6.4 at 4.6 eV and 9.5 at 6.2 eV.", "Light of 589 nm lies above the direct gap, so the index there is the real part of a complex one, which we haven't tested and which can change fast with the wavelength. The mean index rises by 0.0345 from 656 to 486 nm, for an Abbe number of 45.9, which doesn't count, since the crystal absorbs at or near those wavelengths.", "Sunlight (AM1.5G) offers 33.9 mA/cm² above the band gap of 1.37 eV, of which a film 500 nm thick on a mirror, with no reflection at its front, absorbs 27.9 by direct transitions. With only the radiative loss of a perfect absorber with that gap, a film's efficiency would be 27.5%.", "Spin–orbit coupling, which is left out, narrows the least direct gap by 0.23 eV, and may move the onsets by as much. The absorption at 589 nm could then be much stronger.", "The remaining notes are on the crystal's structure and ground state.", "Learned potentials relaxed some other structures of this formula and put them higher, and DFT didn't calculate them, so one may still be lower."]}, "run_times": {"this_property": ["HSE06 single point with band energies (10 atoms, 81 k-points, bands at 1 k-point): 60 s on 16 vCPUs (AMD EPYC).", "r²SCAN+rVV10 single point with independent-particle optics, 2 runs (10 atoms, 128 k-points): 36 s (1 k-point for the optics, 16 empty bands) and 5.6 min (49 empty bands) on 4 vCPUs (AMD EPYC).", "Together these used 41 vCPU-minutes."]}}